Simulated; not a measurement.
{"reaction": "Bi(SiMe3)Cl2 → BiCl2 + SiMe3", "what": "Loss of SiMe3 from dichloro(trimethylsilyl)bismuth as a radical, in the gas", "ligands": {"SiMe3": "trimethylsilyl"}, "about": "Each species is calculated as one uncharged molecule in vacuum, in its lowest form found, whatever its form in a real solid, liquid or vapour. Molecules are chosen to fill series, and some have never been made.", "series": ["Loss of SiMe3 from M(SiMe3)Cl2 as a radical, in the gas", "Loss of X from BiCl2X as a radical, in the gas", "Loss of SiMe3 from Bi(SiMe3)Z2 as a radical, in the gas"], "method": {"program": "The DFT code, in Gaussian basis sets, with all electrons and scalar relativity (X2C).", "structures": "Shapes, conformers and spins were searched with the learned potential OrbMol-v2. The lowest few of each spin were then relaxed in PBE0-D3(BJ), which also gave the harmonic vibrations. That used x2c-TZVPPall on C and H, and the energies' basis on other atoms.", "energies": "Single points on those structures, each with a search for lower electronic states, in x2c-TZVPPall (quadruple zeta from K on) with added diffuse functions, and with no counterpoise correction. Open shells are unrestricted, and so is a singlet where that lowers it. Each species has the spin that is lowest in ωB97M-V, which is the main method. ωB97M(2) is a double hybrid.", "CCSD(T)": "On restricted Hartree–Fock orbitals, in x2c-TZVPPall, plus MP2's change on going to x2c-QZVPPall with added diffuse functions. Hf to Hg instead have cc-pwCVTZ-PP and cc-pwCVQZ-PP, with core potentials. The valence is correlated, with any shells just under it, and the rest is frozen. It isn't extrapolated to a complete basis.", "thermal_terms": "An ideal gas at 1 bar, of rigid rotors with PBE0-D3(BJ)'s unscaled harmonic vibrations. The entropy of modes under about 100 cm⁻¹ is damped by Grimme's formula. Only one conformer counts, so entropies and free energies of floppy molecules are rough. All the methods share these terms, and the spin–orbit shift.", "charges_and_bond_orders": "Intrinsic charges and spin populations come from the DFT code's own form of intrinsic atomic orbitals, and bond orders are Wiberg–Mayer indices in similar orbitals.", "spin_orbit_coupling": "Its shift is that of self-consistent two-component PBE0, in a triple-zeta basis with spin–orbit core potentials on heavy atoms. A light degenerate radical has its first-order lowering instead, and a free F, Cl or Br atom has its hydride's shift plus that lowering (an atom's from the DFT code's built-in PBE atom)."}, "check_against_measurements": "This reaction counts as unchecked, as the check had too few cases like it. On 36 measured main-group bond enthalpies (nearly all to H, halogens or alkyls, and none of them to Ga or In), ωB97M-V is off by a mean of 10 kJ/mol (3.1%), and passes the marks that were set beforehand.", "check_of_the_search": "Of 139 random reactions that were searched again, with 2.5 times the effort and other random starts, 0 of 263 species and 2 of 32 saddles came out over 4 kJ/mol lower. The largest fall in a barrier was 41 kJ/mol (13%). The reaction enthalpies moved by a mean of 0.1 kJ/mol (0.04%). That leaves out 1 whose repeat hadn't ended.", "products_less_reactants": {"enthalpy_at_298_K_kJ_per_mol": {"ωB97M-V": 229.5, "PBE0-D3(BJ)": 223.1, "r²SCAN-D4": 208.5, "ωB97M(2)": 231.6, "CCSD(T)": 228.4}, "agreement": "The 5 values agree on its sign. They span 23 kJ/mol, or 10% of ωB97M-V's.", "its_parts_kJ_per_mol": {"ωB97M-V electronic energy": 242.1, "spin–orbit shift": -5.8, "PBE0-D3(BJ) zero-point energy": -5.8, "heating to 298 K": -1.1}, "PBE0-D3(BJ)_entropy_at_298_K_J_per_mol_K": 174, "ωB97M-V_Gibbs_energy_at_1_bar_kJ_per_mol": {"298 K": 177, "500 K": 140, "700 K": 103}, "D3(BJ)_dispersion's_part_of_PBE0's_value_kJ_per_mol": 19.3}, "the_broken_bond_in_PBE0-D3(BJ)": {"ligand": "SiMe3", "distances_Å": {"Bi–Si": 2.694}, "bond_order": 0.88, "relaxed_force_constant_N_per_m": 114, "ligand's_intrinsic_charge_e": 0.13, "ligand's_Bader_charge_e": 0.21, "electronic_energy_to_part_the_unrelaxed_fragments_kJ_per_mol": 237, "their_relaxation_afterwards_kJ_per_mol": {"the rest": -1, "the ligand": -1}}, "ceilings_on_the_rate": {"method": "A rough ceiling, as no path was searched: the equilibrium constant, times the rate at which the two products would rejoin if every collision of hard spheres 5 Å across did so, and at most kT/h. A barrier to rejoining, a change of spin or the need to line up makes the real rate lower, perhaps by powers of ten. It's the forward rate alone, in the high-pressure limit, so a small molecule at a reactor's pressure can be far slower, and a surface far faster. The rates aren't checked against measurements, and an error of 10 kJ/mol changes one 8-fold at 300 °C. The methods share their entropies, whose error can be tenfold too, and isn't in the spread.", "200 °C": {"log10_of_the_rate_per_s": {"ωB97M-V": -6.3, "PBE0-D3(BJ)": -5.6, "r²SCAN-D4": -4.0, "ωB97M(2)": -6.5, "CCSD(T)": -6.2}, "spread_across_methods_in_powers_of_ten": 2.5, "in_ωB97M-V": {"set_by": "the products' parting", "ΔH_kJ_per_mol": 227, "log10_of_the_prefactor_of_exp(−ΔH/RT)_per_s": 18.7}}, "300 °C": {"log10_of_the_rate_per_s": {"ωB97M-V": -1.9, "PBE0-D3(BJ)": -1.3, "r²SCAN-D4": 0.0, "ωB97M(2)": -2.1, "CCSD(T)": -1.8}, "spread_across_methods_in_powers_of_ten": 2.1, "in_ωB97M-V": {"set_by": "the products' parting", "ΔH_kJ_per_mol": 225, "log10_of_the_prefactor_of_exp(−ΔH/RT)_per_s": 18.7}}, "400 °C": {"log10_of_the_rate_per_s": {"ωB97M-V": 1.2, "PBE0-D3(BJ)": 1.7, "r²SCAN-D4": 2.9, "ωB97M(2)": 1.1, "CCSD(T)": 1.3}, "spread_across_methods_in_powers_of_ten": 1.8, "in_ωB97M-V": {"set_by": "the products' parting", "ΔH_kJ_per_mol": 224, "log10_of_the_prefactor_of_exp(−ΔH/RT)_per_s": 18.6}}}, "species": [{"species": "Bi(SiMe3)Cl2", "name": "dichloro(trimethylsilyl)bismuth", "formula": "C3H9BiCl2Si", "spin": "singlet", "starts_relaxed": {"by the learned potential": 24, "by DFT, until clearly higher": 1}, "in_PBE0-D3(BJ)": {"bonds_to_the_centre": [{"ligand": "SiMe3", "count": 1, "distances_Å": {"Bi–Si": 2.694}, "bond_order": 0.88, "relaxed_force_constant_N_per_m": 114, "ligand's_intrinsic_charge_e": 0.13}, {"ligand": "Cl", "count": 2, "distances_Å": {"Bi–Cl": 2.458}, "bond_order": 0.81, "relaxed_force_constant_N_per_m": 179, "ligand's_intrinsic_charge_e": -0.42}], "angles_degrees": {"Cl–Bi–Cl": [100], "Cl–Bi–Si": [90, 91]}, "centre's_charge_e": {"intrinsic": 0.7, "Bader": 0.9}, "dipole_moment_D": 4.38, "highest_filled_level_eV": -6.69, "orbital_gap_eV": 4.68, "zero_point_energy_kJ_per_mol": 297.9, "entropy_at_298_K_J_per_mol_K": 481, "strongest_harmonic_infrared_bands_[cm⁻¹,km/mol]": [[312, 57], [328, 25], [857, 247], [867, 115], [1270, 70]], "atoms_Å": "Bi 0.000 0.000 0.000; C -2.192 2.090 -2.142; Si -0.651 2.365 -1.114; C -0.962 3.554 0.287; C 0.798 2.906 -2.170; H -2.016 1.392 -2.963; H -2.525 3.037 -2.576; H -3.003 1.700 -1.525; H -0.070 3.664 0.906; H -1.233 4.536 -0.111; H -1.775 3.199 0.922; H 0.597 3.890 -2.604; H 0.986 2.212 -2.993; H 1.706 2.982 -1.569; Cl -1.959 0.131 1.478; Cl 1.661 1.120 1.423"}}, {"species": "BiCl2", "name": "bismuth dichloride", "formula": "BiCl2", "spin": "doublet", "⟨S²⟩_in_ωB97M-V": 0.753, "starts_relaxed": {"by the learned potential": 8, "by DFT, until clearly higher": 3}, "in_PBE0-D3(BJ)": {"bonds_to_the_centre": [{"ligand": "Cl", "count": 2, "distances_Å": {"Bi–Cl": 2.427}, "bond_order": 0.91, "relaxed_force_constant_N_per_m": 201, "ligand's_intrinsic_charge_e": -0.38}], "angles_degrees": {"Cl–Bi–Cl": [99]}, "centre's_charge_e": {"intrinsic": 0.76, "Bader": 1.06}, "centre's_intrinsic_spin_population": 0.92, "dipole_moment_D": 3.56, "highest_filled_level_eV": -6.25, "orbital_gap_eV": 2.89, "zero_point_energy_kJ_per_mol": 4.7, "entropy_at_298_K_J_per_mol_K": 319, "strongest_harmonic_infrared_bands_[cm⁻¹,km/mol]": [[106, 2], [327, 71], [347, 27]], "atoms_Å": "Bi 0.000 0.000 0.000; Cl 1.203 -1.969 0.754; Cl -2.207 -0.580 0.827"}}, {"species": "SiMe3", "name": "trimethylsilyl radical", "formula": "C3H9Si", "smiles": "C[Si](C)C", "spin": "doublet", "⟨S²⟩_in_ωB97M-V": 0.751}], "run_times": ["search over shapes, conformers and spins, with the learned potential OrbMol-v2, 3 runs (3 to 16 atoms): 9 to 32 s each on 4 vCPUs (AMD EPYC, Intel Xeon).", "PBE0-D3(BJ) relaxations and vibrations, in the DFT code (16 atoms): 257 s on 8 vCPUs (AMD EPYC).", "single points in four functionals, with PBE0's charges and bond orders, in the DFT code (16 atoms): 161 s on 8 vCPUs (AMD EPYC).", "PBE0-D3(BJ) relaxations and vibrations, in the DFT code, 2 runs (3 to 13 atoms): 36 to 240 s each on 4 vCPUs (AMD EPYC).", "single points in four functionals, with PBE0's charges and bond orders, in the DFT code, 2 runs (3 to 13 atoms): 38 to 51 s each on 4 vCPUs (AMD EPYC).", "PBE0 single points without and with spin–orbit coupling, in the DFT code (16 atoms): 19 s on 8 vCPUs (AMD EPYC).", "CCSD(T) in a triple-zeta basis, and MP2 in a quadruple-zeta one, in the DFT code (16 atoms): 172 s on 32 vCPUs (Intel Xeon).", "PBE0 single points without and with spin–orbit coupling, in the DFT code, 2 runs (3 to 13 atoms): 20 to 22 s each on 4 vCPUs (AMD EPYC).", "CCSD(T) in a triple-zeta basis, and MP2 in a quadruple-zeta one, in the DFT code (3 atoms): 29 s on 8 vCPUs (AMD EPYC).", "CCSD(T) in a triple-zeta basis, and MP2 in a quadruple-zeta one, in the DFT code (13 atoms): 49 s on 16 vCPUs (AMD EPYC).", "PBE0-D3(BJ) single points of the two unrelaxed fragments, in the DFT code (3 atoms): 13 s on 4 vCPUs (AMD EPYC)."]}